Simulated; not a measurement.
{"formula": "RhPdCuGe", "space_group": "F-43m", "property": "optical response and colour of a metal", "method": {"name": "r²SCAN", "program": "dft", "known_error": "In our tests on 21 metals, its reflectance near 633 nm missed the measured one by 4 percentage points in the median, but by 19 to 28 in copper, TiN and AuAl₂, and in an earlier test by 38 in VN."}, "notes": ["The spectrum is that of independent particles, without local fields or spin–orbit coupling. The free electrons' damping isn't calculated, but taken as 0.1 eV. The transitions between bands are smeared by 0.1 eV, and their lifetimes, which would smooth peaks and dips, are left out.", "A reflectance is a flat surface's at normal incidence, and the colour is that of its mirror reflection in daylight. They and ε are means over polarisations. The film is free-standing and has that mean ε, and the sunlight is AM1.5G. The sphere is far smaller than the wavelength, and a value for a range is a mean over photon energy. The dip is the lowest clear local minimum from 390 to 750 nm, and its place is only rough.", "r²SCAN puts the filled d bands of Cu too high, so any transitions from them begin too low, in a true metal by some tenths of an eV.", "The lowest plasmon is taken as the first energy at which ε₁ rises through zero with an ε₂ under 2, or under 5 if that zero is sharp. The strongest peak of energy loss can lie far higher. Over 8 eV ε₁ often grazes zero, so the plasmon can be many eV wide, and another zero could have counted. Its energy hasn't been tested against measurement."], "structure": {"cell": {"a": 5.991}, "sites": [["Rh", "4a", 0, 0, 0], ["Pd", "4b", 0.5, 0.5, 0.5], ["Cu", "4c", 0.25, 0.25, 0.25], ["Ge", "4d", 0.75, 0.75, 0.75]], "relaxed_in": "r²SCAN", "starting_structure": "a calculated one from the Alexandria database"}, "values": {"unscreened_plasma_energy_of_free_electrons_eV": 5.82, "lowest_plasmon_eV": 13.62, "interband_onset_eV": null, "reflectance_percent": {"450 nm": 41, "550 nm": 53, "633 nm": 50, "650 nm": 50}, "permittivity_at_633_nm": {"ε1": -0.27, "ε2": 16}, "dip_in_reflectance": {"wavelength_nm": 650, "reflectance_percent": 50}, "interband_ε2": {"0.5 eV": 35, "0.75 eV": 23, "1 eV": 17, "1.25 eV": 19, "1.5 eV": 16, "2 eV": 16, "3 eV": 9.0, "5 eV": 5.0}, "plasmonic_quality_−ε1/ε2_at_633_nm": 0.02, "colour_CIELAB": {"L*": 77, "a*": -2, "b*": 11, "C*": 11}, "sunlight_absorbed_by_an_opaque_piece_percent": 41, "daylight_through_a_10_nm_film_percent": 32, "absorption_of_a_small_sphere_in_water_um2_per_um3": {"400 to 700 nm": 21, "700 to 1350 nm": 7.2}, "mean_interband_ε2_from_800_to_2500_nm": 20}, "ground_state": {"method": "r²SCAN", "program": "dft", "energy_above_hull_meV_per_atom": 67, "magnetic_order": "none"}, "notes_on_the_results": {"notes": ["The mean ε₁ first rises through zero at 2.77 eV, but with an ε₂ of 9.3 that is too damped to count as a plasmon. The lowest zero that is sharp, or has little loss, is the plasmon at 13.62 eV.", "Up to 8 eV, the mean ε₂ of the transitions between bands has a local peak of 10 at 5.5 eV. It is already over 1 at 0.3 eV, the lowest energy that is looked at, so no onset is given. A clear window, in which it stays under 1 just above the plasmon, is looked for only where the plasmon lies under 5 eV.", "Between 0.5 and 5 eV, a small sphere of it in water absorbs with its most prominent peak at 4.65 eV, where its cross-section for each volume is 58 μm² per μm³ and ε is 0.30 + 6.3i. The sphere's plasmon needs ε₁ near −3.5 and a small ε₂."]}, "run_times": {"this_property": ["r²SCAN single point with independent-particle optics (4 atoms, 10×10×10 k-mesh, 64 bands, k·p interpolation between the k-points): 15 s on 4 vCPUs (AMD EPYC)."]}}